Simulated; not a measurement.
{"formula": "Ba5(BO3)3F", "space_group": "Pnma", "property": "relaxed structure and ground state", "method": {"name": "PBE", "program": "VASP 6.6.1", "in_general": "The crystal is relaxed with density functional theory in VASP, a plane-wave PAW code, using PBE, a GGA functional, with spin. DFT starts from a learned potential's guess (PET-MAD or PET-OMat) where that lies near the starting structure, and from the starting structure too where the guess goes far. A few collinear magnetic orders are tried wherever a moment survives, and the relaxation keeps the starting symmetry unless such an order lowers it. All this is at 0 K, for perfectly ordered crystals, without zero-point energy, spin–orbit coupling, a Hubbard U or long-range dispersion forces. VASP gives the energies, forces and stresses, and our own optimiser moves the atoms and the cell, with the stress corrected for the finite cutoff."}, "values": {"volume_Å3_per_atom": 16.69, "density_g_per_cm3": 4.88, "formation_energy_eV_per_atom": -2.903, "band_gap_eV": 4.02, "least_direct_gap_eV": 4.02, "magnetic_order": "none"}, "structure": {"cell": {"a": 7.725, "b": 15.031, "c": 10.348}, "sites": [["Ba", "4c", 0.214, 0.25, 0.02], ["Ba", "8d", 0.0236, 0.6107, 0.2547], ["Ba", "8d", 0.255, 0.1185, 0.3751], ["B", "4c", 0.2243, 0.25, 0.6139], ["B", "8d", 0.1991, 0.0408, 0.0614], ["O", "4c", 0.0713, 0.25, 0.5439], ["O", "4c", 0.2212, 0.25, 0.7492], ["O", "4c", 0.3832, 0.25, 0.551], ["O", "8d", 0.0966, 0.0909, 0.145], ["O", "8d", 0.2255, 0.0377, 0.6058], ["O", "8d", 0.2255, 0.0682, 0.9339], ["F", "4c", 0.3802, 0.25, 0.2368]], "relaxed_in": "PBE", "starting_structure": "a measured one from the Crystallography Open Database", "before_relaxation": {"space_group": "Pnma", "cell": {"a": 7.608, "b": 14.83, "c": 10.287}, "sites": [["Ba", "4c", 0.2123, 0.25, 0.0207], ["Ba", "8d", 0.0262, 0.6101, 0.2517], ["Ba", "8d", 0.2441, 0.1195, 0.3737], ["B", "4c", 0.2194, 0.25, 0.6147], ["B", "8d", 0.1996, 0.0407, 0.0597], ["O", "4c", 0.0654, 0.25, 0.5461], ["O", "4c", 0.2187, 0.25, 0.7494], ["O", "4c", 0.3794, 0.25, 0.5507], ["O", "8d", 0.0919, 0.0884, 0.1428], ["O", "8d", 0.2193, 0.0373, 0.6052], ["O", "8d", 0.2265, 0.0685, 0.9336], ["F", "4c", 0.3984, 0.25, 0.2351]]}}, "measured": ["Measured at an unlisted temperature: a = 7.608 Å, b = 14.830 Å and c = 10.287 Å (Rashchenko et al., Journal of Applied Crystallography, 2013; COD 2300387). The relaxed volume is 3.5% larger. In the measured cell, the relaxed fractional coordinates put every atom within 0.14 Å of its measured place."], "notes_on_the_results": {"notes": ["Relaxed Ba₅(BO₃)₃F: space group Pnma, 72 atoms in the primitive cell, 16.69 Å³ per atom, 4.88 g/cm³", "Neighbours: Ba1 has 1 F at 2.59 Å and 7 O at 2.66 to 2.88 Å. Ba2 has 9 O at 2.64 to 3.29 Å. Ba3 has 1 F at 2.63 Å and 6 O at 2.68 to 3.00 Å [1 more O at 3.65 Å]. B1 and B2 have 3 O at 1.39 to 1.40 Å. O1, O2 and O3 have 1 B at 1.39 to 1.40 Å and 5 Ba at 2.66 to 3.06 Å. O4 has 1 B at 1.39 Å and 4 Ba (3 at 2.68 to 2.87 and 1 at 3.29 Å). O5 has 1 B at 1.39 Å and 3 Ba (1 at 2.64, 1 at 2.69 and 1 at 2.71 Å). O6 has 1 B at 1.40 Å and 4 Ba (1 at 2.76, 1 at 2.81 and 2 at 2.88 Å). F has 3 Ba (1 at 2.59 and 2 at 2.63 Å). The shortest Ba–B distance is 3.09 Å and Ba–Ba 3.86 Å.", "Formation energy: −2.903 eV per atom, from bcc Ba (space group Im-3m), α-rhombohedral B (space group R-3m), O₂ molecules and F₂ molecules.", "Magnetism: no moments survive from a start with parallel spins.", "Band gap (PBE): 4.02 eV, direct, at Γ."]}, "run_times": {"this_calculation": ["The learned potential PET-MAD, first guess at the structure, which DFT may not use (72 atoms): 19 s on 4 vCPUs (AMD EPYC).", "VASP, PBE single point, 2 runs (72 atoms): 8.9 min (4 k-points, spin-polarised, light settings) and 26 min (16 k-points) on 32 vCPUs.", "The learned potential PET-OMat, finite-difference Hessian to precondition DFT's relaxation (72 atoms): 19 s on 4 vCPUs (AMD EPYC).", "VASP, PBE relaxation (72 atoms, 4 k-points, 3 steps): 17 min on 32 vCPUs (AMD EPYC).", "VASP, PBE single point with band energies (72 atoms, 12 k-points, bands at 32 k-points): 37 min on 32 vCPUs (AMD EPYC).", "Together these used 48 vCPU-hours."]}}